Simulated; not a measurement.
{"formula": "GdTa3O9", "space_group": "P2_1/m", "property": "orbital make-up of the electronic states", "method": {"name": "r²SCAN, with Löwdin's projections of the states", "program": "our DFT code", "known_error": "In our tests on 61 crystals, our DFT code and VASP agreed within 0.05 eV on a centre and 1 point on a share nine times in ten, but another choice of orbitals often changes a share by 10 to 60% of itself, and typically moves a centre by 0.1 eV, or by 0.3 for an early metal's d and 0.7 for a metal's p."}, "notes": ["Our DFT code projects the states on free atoms' orbitals, made orthogonal by Löwdin's method, and our own script averages over energy, so counts and shares are approximate.", "A shell's centre is the mean energy of the middle 80% of its filled states, over all its element's atoms, and its marks are the means around their 10% and 90% points. Its count includes its share of the bonds, so a formally empty shell has one too.", "What a shell has below the lowest energy that is counted, as in the 2s bands of N, O and F, is left out, so its count can be short.", "r²SCAN puts Gd's filled 4f states about 3 eV too high, and its empty ones too low.", "Energies are from the valence-band top, and states are counted down to −12 eV. A shell may have gaps between its marks, so its centre is a mean and needn't be a level. Weight in a distant band can pull a mark far out, and the centre too.", "The shares of the highest filled and the lowest empty state are means over any states that are degenerate with them. Those within 0.3 eV can differ, since a flatter band nearby can outweigh that state.", "The rest of the states lies in shells that aren't named, such as most elements' outer s, or in no orbital, as between the atoms. Most metals' empty p shells aren't projected on, so their neighbours' counts and shares take in part of that weight.", "The d shell of Gd is wide enough to take in part of the neighbours' states, so its weight in the filled states can be too high.", "These states are calculated without spin–orbit coupling, which would split Gd 4f and Ta 5d.", "The remaining notes are on the crystal's structure and ground state.", "In a wide-gap oxide of Ti, V, Nb, Ta, Mo or W, the gap in r²SCAN is typically 0 to 15% below the measured edge of absorption, by our tests.", "r²SCAN can choose the wrong magnetic order, or give one to a crystal that really has none."], "caution": "The crystal's structure or ground state is in some doubt; see the notes after the results.", "structure": {"cell": {"a": 5.313, "b": 7.485, "c": 8.223, "beta": 92.44}, "sites": [["Gd", "2e", 0.0338, 0.25, 0.4349], ["Ta", "2a", 0, 0, 0], ["Ta", "4f", 0.473, 0.0074, 0.6983], ["O", "2e", 0.0947, 0.25, 0.9807], ["O", "2e", 0.3421, 0.25, 0.657], ["O", "2e", 0.4295, 0.25, 0.3122], ["O", "4f", 0.1506, 0.5612, 0.7855], ["O", "4f", 0.2616, 0.5408, 0.467], ["O", "4f", 0.3226, 0.5536, 0.1204]], "relaxed_in": "r²SCAN", "starting_structure": "a calculated one from the Materials Project"}, "values": {"filled_shells": {"Gd 5d": {"electrons_per_atom": 1.1, "centre_eV": -2.8, "lower_mark_eV": -4.7, "upper_mark_eV": -0.9}, "Gd 4f": {"electrons_per_atom": 7.1, "centre_eV": -2.43, "lower_mark_eV": -2.8, "upper_mark_eV": -1.9}, "Ta 5d": {"electrons_per_atom": 2.3, "centre_eV": -3.53, "lower_mark_eV": -4.9, "upper_mark_eV": -1.4}, "O 2p": {"electrons_per_atom": 4.9, "centre_eV": -2.17, "lower_mark_eV": -4.5, "upper_mark_eV": -0.4}}, "shares_within_0.3_eV_of_the_valence_band_top_percent": {"O 2p": 95, "Ta 5d": 3, "the rest": 2}, "shares_within_0.3_eV_of_the_conduction_band_bottom_percent": {"Ta 5d": 89, "O 2p": 6, "Gd 4f": 3, "Gd 5d": 1, "the rest": 1}, "shares_of_the_highest_filled_state_percent": {"O 2p": 97, "Ta 5d": 2, "the rest": 1}, "shares_of_the_lowest_empty_state_percent": {"Ta 5d": 92, "O 2p": 3, "Gd 4f": 2, "Gd 5d": 2, "the rest": 1}}, "ground_state": {"method": "r²SCAN", "program": "our DFT code", "energy_above_hull_meV_per_atom": 0, "magnetic_order": "antiferromagnetic", "kind_of_order_is_decided_in_this_method": false}, "notes_on_the_results": {"notes": ["The remaining notes are on the crystal's structure and ground state.", "Learned potentials relaxed some other structures of this formula and put them higher, and DFT didn't calculate them, so one may still be lower.", "The magnetic order is undecided, since the lowest states are too close to rank with confidence."]}, "run_times": {"this_property": ["Our DFT code, r²SCAN single point with density of states (26 atoms, 60 k-points, 616-point k-mesh for the density of states, spin-polarised): 3.9 min on 16 vCPUs (AMD EPYC)."]}}